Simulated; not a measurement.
{"series": "Hyperfine couplings: pairs of H in oxygen vacancies in amorphous In–Ga–Zn oxide (In:Ga:Zn = 2:1:2)", "what_changes": "the site", "about": "These values are gathered from the members' own records, and the series may have further members that aren't given here. A pair of members is compared in the methods that have both. The methods disagree on it if two put it in opposite orders, each by more than any stated margin, and it's otherwise too close to tell if one is within that margin. Signs are counted likewise. A percentage is null where the mean size is within the margin. Agreement between methods doesn't show that they're right.", "quantities": [{"quantity": "¹H's isotropic coupling at an H that isn't a hydroxyl's at charge +1 (with a neutral H atom or a hole on O), in MHz", "methods_and_checks": ["Plane-wave PAW DFT in VASP 6.6.1, with the potentials In_d, Ga_d_GW, Zn, O and H, at 450 eV, in a periodic amorphous cell of about 72 metal atoms, made self-consistent at the one k-point (¼, ¼, ¼). Each run begins with a rough one in PBEsol, which in a charged cell gives a BRMIX warning, as it starts from neutral atoms. Every run is a single point at a structure that r²SCAN relaxed in our DFT code, in a cell that a learned potential had quenched. A defect's structure is a minimum from a search about one site. It needn't be the lowest there, nor its charge the stable one. The cell has one defect for about 100 O, and a uniform background cancels any charge. Its O are matched to the perfect film's by the least movement, which also names any vacant site, and a distance from the defect is from the nearest of that site and its H. r²SCAN and LAK are meta-GGAs, and HSE06 is a screened hybrid. A hyperfine coupling, as ESR or ENDOR sees it, is between the cell's one unpaired electron and a nucleus, with the atoms at rest, scalar relativity and no spin–orbit coupling. It has an isotropic (Fermi contact) part and a dipolar one, and its principal values include both. The core's polarisation is included for O, and left out for the metals. The nuclear g-factors are 5.586 for ¹H, −0.758 for ¹⁷O, 1.231 for ¹¹⁵In, 1.344 for ⁶⁹Ga and 0.350 for ⁶⁷Zn, from PySCF's table. An atom's spin is that within its own sphere, so the atoms' spins add up to less than one, and H's small sphere holds only about 37% of a neutral H atom's. The spread is the share of the atoms over which the spin lies, by the participation ratio of their spins' sizes. The pattern's standard deviation is that in field of all the ESR lines together, resolved splittings included, from the couplings of all the cell's In, Ga and H, taken as those isotopes, over all directions, at a g of 2 and in a much greater field. It isn't one line's width, and where one nucleus gives most of it, ESR may see separate lines. In, Ga and Zn count as bonded to O within 2.65, 2.35 and 2.5 Å, and to H within 2.45, 2.2 and 2.25, and H to O within 1.3. Such a form is almost never the stable one, and many sites have none. Of about 2,100, 99% lay over the mean of the two neighbouring charges in HSE06, and a neutral H atom by 1.7 to 3.2 eV. In eight small radicals in r²SCAN, each element's largest principal values were on average within 3% of those of PySCF with all electrons. In another, whose spin lies in a p orbital of O, r²SCAN's isotropic part there was 50% too large, and HSE06's 4%. At a Zn with spin in its d shell, the core's term that is left out can exceed the isotropic coupling. In six defects' cells in r²SCAN, four k-points moved the largest isotropic coupling by at most 3%, though in three the gap closed, so a larger cell, which wasn't tried, might not hold the electron so. LAK's and HSE06's values are at r²SCAN's structure, and would differ at their own. No second code has repeated a film. Against the largest principal values at ten nuclei, of interstitial Zn in ZnSe, H in CaF₂, muonium in MgO and the radicals ZnH, GaO and InO, HSE06's median miss was 5%, with eight within 30%, which passes our bars of 15% and three quarters. r²SCAN's was 5%, and LAK's 6%. But the only Ga and In among them, in GaO and InO, were 46 and 68% too small in HSE06, 30 and 44% in r²SCAN, and 10 and 12% in LAK. We found no measured coupling of a vacancy, or in a film."], "members": [{"member": "cell 6, site 87, H 160 (In2Zn)", "note": "Its form relaxes to another structure in HSE06, and ionises.", "r²SCAN": 85.0, "LAK": 79.0, "HSE06": 85.0}, {"member": "cell 6, site 87, H 161 (InZn)", "note": "Its form relaxes to another structure in HSE06, and ionises.", "r²SCAN": 761.0, "LAK": 739.0, "HSE06": 880.0}], "agreement": {"margin": 10.0, "all methods": {"on_each_member's_sign": {"agree": 2, "disagree": 0}, "on_each_pair's_order": {"agree": 1, "disagree": 0}}, "LAK against r²SCAN": {"on_each_member's_sign": {"agree": 2, "disagree": 0}, "on_each_pair's_order": {"agree": 1, "disagree": 0}, "mean_difference": -14.0, "mean_absolute_difference_as_percent_of_the_mean_size": 3.3, "mean_absolute_difference_in_changes_between_members_as_percent_of_their_mean_size": 2.4}, "HSE06 against r²SCAN": {"on_each_member's_sign": {"agree": 2, "disagree": 0}, "on_each_pair's_order": {"agree": 1, "disagree": 0}, "mean_difference": 59.5, "mean_absolute_difference_as_percent_of_the_mean_size": 14.1, "mean_absolute_difference_in_changes_between_members_as_percent_of_their_mean_size": 17.6}}}]}